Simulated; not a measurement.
{"formula": "Fe3Al3Si2", "space_group": "P-1", "property": "orbital make-up of the electronic states", "method": {"name": "r²SCAN, with Löwdin's projections of the states", "program": "our DFT code", "known_error": "In our tests on 61 crystals, our DFT code and VASP agreed within 0.05 eV on a centre and 1 point on a share nine times in ten, but another choice of orbitals often changes a share by 10 to 60% of itself, and typically moves a centre by 0.1 eV, or by 0.3 for an early metal's d and 0.7 for a metal's p."}, "notes": ["Our DFT code projects the states on free atoms' orbitals, made orthogonal by Löwdin's method, and our own script averages over energy, so counts and shares are approximate.", "A shell's centre is the mean energy of the middle 80% of its filled states, over all its element's atoms, and its marks are the means around their 10% and 90% points. Its count includes its share of the bonds, so a formally empty shell has one too.", "Energies are from the Fermi level, and states are counted down to −12 eV, or −17 for Al 3p and Si 3p. A shell may have gaps between its marks, so its centre is a mean and needn't be a level. Weight in a distant band can pull a mark far out, and the centre too.", "Densities of states are of both spins, and are converged to about 5%, except beside narrow peaks and in dips. Those at the Fermi level are averaged over about 0.1 eV, so beside a steep edge they take in its tail.", "The rest of the states lies in shells that aren't named, such as most elements' outer s, or in no orbital, as between the atoms. Most metals' empty p shells aren't projected on, so their neighbours' counts and shares take in part of that weight.", "The remaining notes are on the crystal's structure and ground state.", "r²SCAN puts the magnetic metals Cr, Fe and Co too low in energy beside many of their compounds, so one that has been made can seem unstable, most of all where that element is among its competing phases.", "r²SCAN can give a metal moments that are too large, or that the real one lacks, and can choose the wrong order."], "structure": {"cell": {"a": 4.656, "b": 6.196, "c": 7.367, "alpha": 103.99, "beta": 99.92, "gamma": 97.73}, "sites": [["Fe", "2i", 0.0701, 0.3286, 0.4204], ["Fe", "2i", 0.1384, 0.3382, 0.0468], ["Fe", "2i", 0.2745, 0.9917, 0.2325], ["Al", "2i", 0.2183, 0.9564, 0.891], ["Al", "2i", 0.2813, 0.0531, 0.5704], ["Al", "2i", 0.4572, 0.6165, 0.6712], ["Si", "2i", 0.0465, 0.6459, 0.2747], ["Si", "2i", 0.4138, 0.6735, 0.0653]], "relaxed_in": "r²SCAN", "starting_structure": "a calculated one from the Alexandria database"}, "values": {"filled_shells": {"Fe 3d": {"electrons_per_atom": 7.1, "centre_eV": -2.06, "lower_mark_eV": -4.3, "upper_mark_eV": -0.7}, "Al 3p": {"electrons_per_atom": 2.2, "centre_eV": -4.37, "lower_mark_eV": -9.5, "upper_mark_eV": -1.2}, "Si 3p": {"electrons_per_atom": 2.8, "centre_eV": -4.74, "lower_mark_eV": -9.0, "upper_mark_eV": -1.5}}, "states_at_the_fermi_level_per_eV_per_atom": 0.33, "mean_states_per_eV_per_atom_in_ranges_from_the_fermi_level": {"−1.5 to 0 eV": 0.77, "−0.3 to 0 eV": 0.37, "0 to 0.3 eV": 0.26, "0 to 1.5 eV": 0.43}, "shares_at_the_fermi_level_percent": {"Fe 3d": 69, "Al 3p": 15, "Si 3p": 7, "the rest": 9}, "states_at_the_fermi_level_per_eV_per_atom_of_its_element": {"Fe 3d": 0.6, "Al 3p": 0.13, "Si 3p": 0.096}}, "ground_state": {"method": "r²SCAN", "program": "our DFT code", "energy_above_hull_meV_per_atom": 95, "magnetic_order": "antiferromagnetic"}, "notes_on_the_results": {"notes": ["Within 1.5 eV of the Fermi level the density of states, per eV and atom and averaged over about 0.1 eV, is highest (1.15) at the lower end of that range. Within 1.5 eV of the Fermi level it is lowest (0.25) at +0.20 eV."]}, "run_times": {"this_property": ["Our DFT code, r²SCAN single point with density of states (32 atoms, 5×5×5 k-mesh, 10×10×10 k-mesh for the density of states, spin-polarised): 9.4 min on 16 vCPUs (AMD EPYC)."]}}